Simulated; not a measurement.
{"formula": "K2CeYTe4", "space_group": "P2/m", "property": "band gap", "method": {"name": "HSE06, without phonons or spin–orbit coupling", "program": "dft", "known_error": "We have no test on such magnets, and in our tests on 44 magnetic insulators of 3d metals HSE06 missed the measured gap by 0.7 eV on average."}, "notes": ["Whether the gap is direct is judged in the zone of the magnetic cell, which is twice as large as the crystal's primitive cell and folds its bands.", "Spin–orbit coupling, which is left out, splits a partly filled f shell, and may change this gap markedly.", "The remaining notes are on the crystal's structure and ground state.", "r²SCAN leaves the 4f electron of trivalent Ce at the Fermi level, which can make an insulator a metal. A partly filled 4f shell has several states in r²SCAN, and a calculation can end in one that is up to 0.1 eV per atom above the lowest.", "r²SCAN+rVV10 can choose the wrong magnetic order, or give one to a crystal that really has none."], "caution": "The crystal's structure or ground state is in some doubt; see the notes after the results.", "values": {"band_gap_eV": 2.08, "gap_type": "direct", "least_direct_gap_eV": 2.08, "band_gap_with_spin_orbit_eV": null}, "structure": {"cell": {"a": 7.893, "b": 4.553, "c": 8.507, "beta": 107.97}, "sites": [["K", "1a", 0, 0, 0], ["K", "1e", 0.5, 0.5, 0], ["Ce", "1f", 0, 0.5, 0.5], ["Y", "1g", 0.5, 0, 0.5], ["Te", "2m", 0.2472, 0, 0.717], ["Te", "2n", 0.27, 0.5, 0.2868]], "relaxed_in": "r²SCAN+rVV10", "starting_structure": "a calculated one from the Alexandria database"}, "ground_state": {"method": "r²SCAN+rVV10", "program": "dft", "energy_above_hull_meV_per_atom": 4, "band_gap_eV": 1.03, "band_gap_with_spin_orbit_eV": 0.97, "magnetic_order": "antiferromagnetic", "kind_of_order_is_decided_in_this_method": false}, "notes_on_the_results": {"notes": ["HSE06 with spin–orbit coupling isn't set up here for magnets. The change that the coupling makes in r²SCAN+rVV10 would leave a gap of 2.02 eV, but what it does to this partly filled shell there needn't hold in HSE06.", "The remaining notes are on the crystal's structure and ground state.", "The magnetic order is undecided, since the lowest states are too close to rank with confidence."]}, "run_times": {"this_property": ["HSE06 single point with band energies (16 atoms, 16 k-points, bands at 4 k-points, spin-polarised): 15 min on 16 vCPUs (Intel Xeon)."]}}